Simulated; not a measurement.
{"formula": "GeO2", "space_group": "P4_2/mnm", "property": "the elastic constants, and the bulk, shear and Young's moduli, in a hybrid", "method": {"name": "small strains in a hybrid, starting from the crystal as relaxed in B3LYP", "program": "dft", "run_in": "B3LYP", "as_run": ["The DFT code strained the relaxed crystal in B3LYP. Its stresses are corrected for a coarse k-mesh by runs of r²SCAN."], "by_quantity": ["bulk modulus: B3LYP, Hill's mean"], "in_general": "The crystal is strained slightly along each independent direction, in the hybrid that relaxed it and its own magnetic order. Each cell's atoms are relaxed on a coarse k-mesh, and r²SCAN's change of stress on a fine one corrects for that, except in a magnetic or correlated insulator, or where a strain nearly closes r²SCAN's gap. The moduli are Hill's means at 0 K. The DFT code relaxes the crystal and each strained cell's atoms, and gives the stresses. Our own scripts combine them and fit the constants."}, "notes": ["The DFT code strained the relaxed crystal in B3LYP. Its stresses are corrected for a coarse k-mesh by runs of r²SCAN."], "values": {"bulk_modulus_in_GPa": 229, "shear_modulus_in_GPa": 142, "Young's_modulus_in_GPa": 352}, "structure": {"cell": {"a": 4.452, "c": 2.883}, "sites": [["Ge", "2a", 0, 0, 0], ["O", "4f", 0.307, 0.307, 0]], "relaxed_in": "B3LYP", "starting_structure": "a measured one from the Crystallography Open Database"}, "notes_on_the_results": {"notes": ["Elastic constants in GPa (atoms relaxed under strains of about 1%, x along a and y in the plane of a and b): C₁₁ = 301, C₁₂ = 153, C₁₃ = 168, C₃₃ = 568, C₄₄ = 147, C₆₆ = 243.", "A polycrystal, by Hill's mean: bulk modulus 229 GPa, shear modulus 142 GPa, Young's modulus 352 GPa, Poisson's ratio 0.24.", "Held at B3LYP's lattice and not its own, and with its atoms relaxed, r²SCAN gives a bulk modulus of 221 GPa and a shear modulus of 142 GPa."]}, "run_times": {"this_calculation": ["r²SCAN relaxation in a fixed cell for the elastic constants, 5 runs (6 atoms, 300 k-points, 3 steps): 7 to 15 s each on 4 vCPUs (Intel Xeon), summing to 57 s.", "B3LYP relaxation in a fixed cell for the elastic constants, 4 runs (6 atoms, 108 k-points): from 29 s to 49 s (both of those: 2 steps) on 16 vCPUs (Intel Xeon), summing to 2.5 min.", "r²SCAN single point for the elastic constants, 8 runs (6 atoms): from 2 s (108 k-points) to 5 s (300 k-points) on 4 vCPUs (Intel Xeon), summing to 26 s.", "Together these used 45 vCPU-minutes."]}}